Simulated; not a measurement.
{"formula": "C8H10Br2CdN6O2", "space_group": "P-1", "property": "band gap", "method": {"name": "HSE06, without phonons or spin–orbit coupling, but for the values that name the coupling", "program": "dft", "known_error": "In our tests on crystals of molecules or rare-gas atoms, HSE06's gap was 2 to 4.6 eV narrower than our G₀W₀'s and 3.8 narrower than one measured band gap, though 0.3 above one edge of absorption."}, "notes": ["Coordinates of k are in the reciprocal axes of the conventional cell."], "values": {"band_gap_eV": 4.53, "gap_type": "indirect", "valence_top_at": "zone-boundary point k = (0.5, 0, 0)", "conduction_bottom_at": "zone-boundary point k = (0, 0.5, 0)", "least_direct_gap_eV": 4.6, "least_direct_gap_at": "Γ", "band_gap_with_spin_orbit_eV": 4.52}, "structure": {"cell": {"a": 7.096, "b": 7.842, "c": 12.212, "alpha": 87.68, "beta": 73.87, "gamma": 87.82}, "sites": [["Cd", "2i", 0.1215, 0.3598, 0.2494], ["C", "2i", 0.0094, 0.1987, 0.9112], ["C", "2i", 0.0292, 0.7248, 0.9809], ["C", "2i", 0.0763, 0.0235, 0.3607], ["C", "2i", 0.1763, 0.1018, 0.8768], ["C", "2i", 0.2648, 0.1582, 0.0453], ["C", "2i", 0.2948, 0.8113, 0.407], ["C", "2i", 0.3936, 0.0971, 0.3622], ["C", "2i", 0.4381, 0.9263, 0.392], ["O", "2i", 0.0826, 0.9393, 0.6598], ["O", "2i", 0.3817, 0.139, 0.1046], ["N", "2i", 0.0987, 0.2558, 0.0822], ["N", "2i", 0.1172, 0.8594, 0.3933], ["N", "2i", 0.1936, 0.6337, 0.9395], ["N", "2i", 0.2146, 0.1422, 0.3512], ["N", "2i", 0.3003, 0.0807, 0.9427], ["N", "2i", 0.4715, 0.7843, 0.6556], ["H", "2i", 0.0147, 0.7696, 0.3966], ["H", "2i", 0.0919, 0.783, 0.1402], ["H", "2i", 0.2151, 0.0366, 0.7969], ["H", "2i", 0.2226, 0.5778, 0.8634], ["H", "2i", 0.294, 0.6165, 0.9842], ["H", "2i", 0.3126, 0.6787, 0.4309], ["H", "2i", 0.3372, 0.8136, 0.6451], ["H", "2i", 0.4249, 0.0019, 0.9196], ["H", "2i", 0.4183, 0.1102, 0.5992], ["H", "2i", 0.4982, 0.3375, 0.3228], ["Br", "2i", 0.1807, 0.461, 0.6335], ["Br", "2i", 0.3995, 0.5812, 0.1769]], "relaxed_in": "r²SCAN+rVV10", "starting_structure": "a measured one from the Crystallography Open Database"}, "ground_state": {"method": "r²SCAN+rVV10", "program": "dft", "energy_above_hull_meV_per_atom": 99, "band_gap_eV": 3.69, "magnetic_order": "none"}, "notes_on_the_results": {"notes": ["The gap with spin–orbit coupling is HSE06's, less the 0.01 eV that the coupling takes from the gap in r²SCAN on this structure."]}, "run_times": {"this_property": ["HSE06 single point with band energies (58 atoms, 12 k-points, bands at 8 k-points): 52 s on 32 vCPUs (Intel Xeon).", "r²SCAN single point, 2 runs (58 atoms): 16 s (18 k-points) and 44 s (72 k-points) on 16 vCPUs (Intel Xeon).", "r²SCAN single point with band energies, 2 runs (58 atoms, 18 k-points): 42 s (bands at 68 k-points) and 46 s (bands at 95 k-points) on 16 vCPUs (Intel Xeon).", "r²SCAN+SOC single point with band energies (58 atoms, 18 k-points, with a search for the band edges over many further k-points): 72 s on 16 vCPUs (Intel Xeon).", "Together these used 86 vCPU-minutes.", "Of these, the runs added for a study of the band edges with spin–orbit coupling (methods run: r²SCAN, r²SCAN+SOC) used 59 vCPU-minutes.", "A calculation may also rest on runs that weren't added for it."]}}